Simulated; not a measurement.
{"formula": "EuMgSi", "space_group": "Pnma", "property": "band gap", "method": {"name": "HSE06, without phonons or spin–orbit coupling", "program": "dft", "known_error": "In our tests HSE06 and r²SCAN disagreed on which magnets are half-metals, as on Co₂MnSi and Co₂FeSi, and we have no test of one spin's gap against measurement."}, "notes": ["HSE06 exaggerates a metal's splitting of the spins, and can make a half-metal of one that really has no such gap, or no moments.", "The remaining notes are on the crystal's structure and ground state.", "r²SCAN puts Eu's filled 4f levels too high, which narrows the gap of a compound of divalent Eu or closes it, and its volume can be 5% too small.", "r²SCAN can choose the wrong magnetic order in a metal."], "values": {"band_gap_eV": 0.0, "gap_of_one_spin_eV": 0.35}, "structure": {"cell": {"a": 7.571, "b": 4.487, "c": 8.391}, "sites": [["Eu", "4c", 0.017, 0.25, 0.1834], ["Mg", "4c", 0.1459, 0.25, 0.5646], ["Si", "4c", 0.2761, 0.25, 0.8887]], "relaxed_in": "r²SCAN", "starting_structure": "a calculated one from the Materials Project"}, "ground_state": {"method": "r²SCAN", "program": "dft", "energy_above_hull_meV_per_atom": 0, "band_gap_eV": 0.0, "magnetic_order": "ferromagnetic"}, "notes_on_the_results": {"notes": ["It is a half-metal in HSE06: the minority spin has a gap of 0.35 eV, with the Fermi level about 0.1 eV above the gap's lower edge.", "In r²SCAN it is a half-metal too."]}, "run_times": {"this_property": ["HSE06 single point with band energies, 2 runs (12 atoms, 54 k-points, bands at 13 k-points, spin-polarised): 9.2 to 11 min each on 16 vCPUs (AMD EPYC).", "PBEsol+U single point, 2 runs (12 atoms, 8 k-points, spin-polarised): 10 to 12 s each on 4 vCPUs (AMD EPYC).", "PBEsol+U search for the lowest filling of the orbitals (12 atoms, 8 k-points, spin-polarised, light settings): 27 s on 4 vCPUs (AMD EPYC).", "Together these used 5.4 vCPU-hours."]}}